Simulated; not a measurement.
{"formula": "NdOCl", "space_group": "P4/nmm", "property": "point defect", "of": {"defect": "Fe on Nd's site"}, "method": {"name": "DD-RSH-CAM supercell at one k-point, with the atoms held where r²SCAN left them after a search in PBEsol, and corrected for its size", "program": "VASP 6.6.1, with our DFT code for the band gap and the permittivities, and pydefect 0.10.1 for the correction", "known_error": "Only four levels of V to Ni in semiconductors were checked, which were 0.5 eV from measured ones on average and up to 1.2."}, "notes": ["Charges from +1 to −3 were calculated, in a supercell of 48 atoms whose images lie 10.6 Å apart. There, at one mean-value k-point, away from Γ, VASP relaxed 26 defect structures with PBEsol, and then, with r²SCAN, the best at each charge that the defect held. A relaxation stops, often at its first step in the second functional, once it is predicted to gain under 4 meV more in the first or 8 meV in the second, and that gain is counted. One that runs out of steps may have up to 50 meV left. The size correction (after Kumagai and Oba) uses a static permittivity of 10.1 to 15.4 by axis.", "Where Fe has a partly filled d or f shell, its levels are less sure, since its structures and spins come from semilocal functionals, and a hybrid too can misplace such a shell.", "Only the nearest neighbours are listed, so longer bonds may be left out.", "In our tests on nine oxides of Zn, Cd or main-group metals, DD-RSH-CAM's gap was always wider than the measured one, by 0.7 eV on average. So this gap may be too wide, and levels may lie nearer one edge or both than is given.", "The remaining notes are on the crystal's structure and ground state.", "Nd is calculated as trivalent, with its 4f electrons held in the core, so their moment and levels are left out. Its PAW file is pslibrary's, regenerated with an added f projector that was set by agreement with VASP.", "The gap in r²SCAN is usually too narrow, but the 4f levels that are left out, above all Pr's and Tb's, can really lie inside a wide gap, and make the real one narrower still."], "caution": "Some of these results are doubtful; see the notes after them.", "values": {"host_band_gap_eV": 7.24, "stable_charges": [1, -1], "further_charges_may_be_stable": true, "transition_levels": [{"charges": "+1/-1", "above_valence_band_eV": 2.31, "below_conduction_band_eV": 4.93}]}, "structure": {"origin_choice": 2, "cell": {"a": 4.051, "c": 6.805}, "sites": [["Nd", "2c", 0.25, 0.25, 0.1739], ["O", "2a", 0.75, 0.25, 0], ["Cl", "2c", 0.25, 0.25, 0.6284]], "relaxed_in": "r²SCAN", "starting_structure": "a measured one from the Crystallography Open Database"}, "ground_state": {"method": "r²SCAN", "program": "our DFT code", "energy_above_hull_meV_per_atom": 0, "magnetic_order_without_4f_moments": "none"}, "notes_on_the_results": {"notes": ["VASP then ran DD-RSH-CAM on five of the defect's structures and on the perfect cell, with the atoms held. Those are the states that were stable in r²SCAN or might become so, with any other spin that lay lowest in PBEsol but that neither of the two could hold, and the hybrid hasn't tested any other charge. The valence-band top is the perfect cell's highest level, moved by r²SCAN's step from its k-point to the true top, and the gap of 7.2 eV is DD-RSH-CAM's by our DFT code. The 4f electrons of Nd are held in the core, so any band edge, level or trapping that they would bring is left out. DD-RSH-CAM's share of exact exchange falls from 100% at short range to 25% at long range, which is the inverse of the crystal's electronic permittivity, and is half way between at 0.4 Å.", "As the Fermi level rises through the gap, the defect's charge goes from +1 to −1. (+1/−1) lies 2.31 eV above the valence-band top and 4.93 eV below the conduction-band bottom. It takes more than one electron at once, but there the charge 0 lies 0.08 eV higher, so near that a negative U isn't shown.", "Counting from the valence-band top, the study from r²SCAN's energies, in HSE06's gap of 6.1 eV, has (+1/0) at 2.04 eV; (0/−1) at 3.12 eV; (−1/−2) at 5.88 eV. That puts (+1/0) 4.02 eV, (0/−1) 2.94 eV and (−1/−2) 0.19 eV below HSE06's conduction-band bottom.", "At a charge of −1, with four unpaired electrons and 95% of the atoms' spin on one Fe, it has 4 O at 2.03 Å, where Nd had 4 O at 2.35 Å and 5 Cl at 3.09 to 3.16 Å (of which 5 Cl are now 3.67 to 4.02 Å away), and lies 0.8 Å off the site. At a charge of +1, with four unpaired electrons and 93% of the atoms' spin on one Fe, it has 4 O at 1.84 Å and 1 Cl at 2.54 Å, where Nd had 4 O at 2.35 Å and 5 Cl at 3.09 to 3.16 Å (of which 5 Cl are now 3.88 to 4.41 Å away), and lies 1.2 Å off the site.", "At a charge of −1, DD-RSH-CAM leaves a force of 0.8 eV/Å, net of any in the perfect cell, on an atom, so that state might gain up to some tenths of an eV by relaxing.", "In r²SCAN another spin lay about as low at a charge of 0. The hybrid may not have been run with that spin, so such a charge may be more stable than it seems here."]}, "run_times": {"this_property": ["Our DFT code, r²SCAN DFPT permittivity and Born charges with their ground state (6 atoms, 96 k-points, 384-point k-mesh for the field's response in a reduced basis, 864-point k-mesh for the sum of the electric susceptibility): 85 s on 4 vCPUs (AMD EPYC).", "Our DFT code, RPA@r²SCAN dielectric matrix at one q-point with its ground state (6 atoms, 4 k-points, 1,003 empty bands, 150 eV screening cutoff): 9 s on 16 vCPUs (AMD EPYC).", "Our DFT code, DD-RSH-CAM single point (6 atoms, 75 k-points): 12 s on 16 vCPUs (AMD EPYC).", "Our DFT code, DD-RSH-CAM's screened stand-in single point with band energies (6 atoms, 75 k-points, bands at 5 k-points): 58 s on 16 vCPUs (Intel Xeon).", "Our DFT code, r²SCAN single point (6 atoms, 96 k-points): 6 s on 4 vCPUs (AMD EPYC).", "Our DFT code, HSE06 single point with band energies (6 atoms, 75 k-points, bands at 5 k-points): 35 s on 16 vCPUs (AMD EPYC).", "Our DFT code, r²SCAN single point with band energies (6 atoms, 245 k-points, bands at 4 k-points): 8 s on 4 vCPUs (AMD EPYC).", "Our DFT code, r²SCAN DFPT Γ-point phonons, permittivity and Born charges with their ground state (6 atoms, 96 k-points, 384-point k-mesh for the field's response in a reduced basis, 864-point k-mesh for the sum of the electric susceptibility): 1.7 min on 4 vCPUs (Intel Xeon 6975P-C).", "pydefect, finite-size charge corrections, 29 runs: 2 to 3 s each on 4 vCPUs, summing to 61 s.", "Its runs, timed or not, include those on the perfect crystal, and the semilocal search for the defect's structures."]}}